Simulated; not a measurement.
{"formula": "Ag3(PF6)F2", "space_group": "C222", "property": "effective masses", "method": {"name": "r²SCAN+rVV10 without spin–orbit coupling or phonons, as the bare bands' conductivity masses, averaged over each edge's carriers at 300 K", "program": "The DFT code and BoltzTraP2 26.3.1"}, "notes": ["A carrier's mass is the harmonic mean over directions.", "The distance to the next band is the least at one k-point, among the states within 0.1 eV of the edge.", "The remaining notes are on the crystal's structure and ground state.", "r²SCAN+rVV10 puts Cu's and Ag's filled d levels too high, so such a compound's gap is typically 1 to 2 eV too narrow, and can close."], "caution": "Some of these results are doubtful; see the notes after them.", "structure": {"cell": {"a": 5.476, "b": 7.433, "c": 8.818}, "sites": [["Ag", "2a", 0, 0, 0], ["Ag", "4k", 0.25, 0.25, 0.7929], ["P", "2d", 0, 0, 0.5], ["F", "4g", 0, 0.2865, 0], ["F", "4h", 0, 0.2149, 0.5], ["F", "8l", 0.2099, -0.0032, 0.6307]], "relaxed_in": "r²SCAN+rVV10", "starting_structure": "a calculated one from the Alexandria database"}, "values": {"electron_mass_mₑ": 0.79, "electron_masses_by_direction_mₑ": {"along b": 0.59, "along a": 0.85, "along c": 1.1}, "electron_density_of_states_mass_mₑ": 0.8, "effective_density_of_conduction_states_at_300_K_per_cm3": 1.8e+19, "conduction_bottom_at": "Γ", "distance_to_the_next_conduction_band_eV": 2.04, "hole_mass_mₑ": 9.5, "hole_masses_by_direction_mₑ": {"along a": 5.3, "along c": 10, "along b": 31}, "hole_density_of_states_mass_mₑ": 10, "effective_density_of_valence_states_at_300_K_per_cm3": 7.9e+20, "valence_top_at": "Γ", "distance_to_the_next_valence_band_eV": 0.22}, "ground_state": {"method": "r²SCAN+rVV10", "program": "dft", "energy_above_hull_meV_per_atom": 115, "magnetic_order": "none"}, "notes_on_the_results": {"notes": ["The gap of these bands, 1.80 eV, is well under HSE06's with spin–orbit coupling, 3.19, so their edges may be other states than the real ones, or have other shapes.", "The remaining notes are on the crystal's structure and ground state.", "The crystal's relaxation moved far from the starting structure.", "The crystal's strongest bonds, judged by their lengths, formed layers before its relaxation, and now form a three-dimensional network."], "on_the_method": {"known_error": "We have no test on bands as narrow as its holes', whose masses depend strongly on the functional, and whose real carriers often hop as small polarons."}}, "run_times": {"this_property": ["r²SCAN+rVV10 single point with band energies, 5 runs (12 atoms, 48 k-points): from 10 s (bands at 64 k-points) to 19 s (bands at 273 k-points) on 16 vCPUs (AMD EPYC), summing to 69 s.", "BoltzTraP2, band interpolation and Boltzmann transport (12 atoms, 3 bands, 408 irreducible k-points): 4 s on 4 vCPUs (Intel Xeon).", "Together these used 19 vCPU-minutes."]}}